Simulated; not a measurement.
{"material": "amorphous Ti₁O₁.₂₂N₀.₅₂ on GaN", "family": "amorphous insulators on GaN and silicon carbide", "design": {"channel": "GaN", "host": "Ti", "guest": null, "share": 0.1, "nitrogen": 0.3}, "what": "one cell of amorphous Ti₁O₁.₂₂N₀.₅₂", "formula": "Ti39N20O48", "method": "Quenched from the melt with the learned potential PET-MAD, which also gave the vibrations, and relaxed with its cell in r²SCAN (our DFT code). The gap with vibrations is from one snapshot, so its difference from the gap at rest is noisy. A gap is at Γ. It passes over one filled level for every 20 anions, and up to as many empty ones that are spread over fewer than ten atoms. The number of empty levels that are passed over is 0 in r²SCAN, 0 in HSE06, and in dielectric-dependent PBE0 0 at rest and 1 in the snapshot. So those four gaps may not all end on the same level. With no empty level passed over in each, and the same filled ones, the gaps would be 2.36, 3.32, 3.37 and 3.00 eV. Our DFT code is version 0.2.0, and VASP is version 6.6.1, in our patched build r10. PET-MAD gives forces in two ways, as the gradient of its energy and by a quicker direct prediction, which needn't agree with it. This cell was quenched with the gradient, and the glasses in the method's own check against measurements with the direct forces. The optical permittivity is from r²SCAN in VASP.", "check_against_measurements": {"summary": "Barriers for holes were compared with 18 photoemission values from three groups, mostly of simple oxides on GaN. A change of insulator within one group's values was 0.63 eV off, against 1.03 eV for predicting no change, but among the metal oxides alone it was hardly better than predicting no change. Barriers for electrons failed the same check (1.6 eV off, no better than no change), and oxynitrides, the interface's own dipole and the other properties are unchecked.", "properties": {"barrier for holes": {"bar": "missed, with an error in a change of 0.63 eV, where 0.5 was allowed and predicting no change gives 1.03", "least_change_taken_as_resolved": "0.65 eV"}}, "failed": {"barrier for electrons": "an error in a change of 1.63 eV, against a bar of 0.50 and 1.60 for predicting no change"}}, "known_limit": "Against 12 measured cases on GaN and SiC, ten of this method's conduction edges were within about 0.8 eV, as often high as low. MgO's was about 3 eV too low, and that of an oxide of Al and Ti 1.5 eV too high. So a change in the barrier for electrons between insulators was no better than predicting none.", "caveats": ["By our own rule, a cell is partly crystallised if its cations' strongest Bragg peak is over half a perfect crystal's. Glassy ones have 0.15 to 0.4 of it, and some lie between.", "The hybrid's gaps of these glasses can miss those of real films by about 2 eV either way. Silica's is 9.9 eV against a measured 8.9 (Afanas'ev and Stesmans, 2000), and MgO's barriers on GaN are 2.3 eV for holes and 0.1 for electrons, against a measured 1.2 and 2.8 (Supardan and colleagues, 2019)."], "quench_ps": 14.1, "partly_crystallised": false, "density_g_cm3": 3.576, "optical_permittivity_zz": 6.09, "gap_ev": {"r2scan": 2.361, "hse06": 3.318, "dielectric_dependent_pbe0": 3.373, "dielectric_dependent_pbe0_with_vibrations": 3.265}, "cations": {"Ti": {"anions_around": 5.231, "median_bond_angstrom": 1.951}}, "largest_force_left_ev_angstrom": 0.021, "structure_from_learned_potential": {"lattice_angstrom": [[11.069, 0.0, 0.0], [0.0, 11.069, 0.0], [0.0, 0.0, 11.069]], "sites_fractional": [["O", 0.296, 0.4532, 0.7999], ["O", 0.9346, 0.6878, 0.3041], ["N", 0.8584, 0.3798, 0.9056], ["O", 0.2463, 0.9663, 0.999], ["N", 0.4824, 0.0766, 0.0849], ["N", 0.8466, 0.8036, 0.7457], ["Ti", 0.2941, 0.2017, 0.2815], ["Ti", 0.2558, 0.5763, 0.9075], ["Ti", 0.7098, 0.9304, 0.2753], ["O", 0.6956, 0.6788, 0.5343], ["Ti", 0.0812, 0.7067, 0.0668], ["O", 0.5801, 0.7668, 0.7611], ["N", 0.0542, 0.5569, 0.1498], ["Ti", 0.3616, 0.1496, 0.9967], ["Ti", 0.5806, 0.7472, 0.4253], ["O", 0.5781, 0.115, 0.8453], ["Ti", 0.7202, 0.7029, 0.701], ["O", 0.2994, 0.5743, 0.2697], ["O", 0.5329, 0.5782, 0.1443], ["O", 0.8358, 0.9256, 0.3993], ["Ti", 0.6869, 0.6319, 0.1696], ["Ti", 0.0236, 0.2509, 0.342], ["Ti", 0.9878, 0.4732, 0.993], ["O", 0.4252, 0.3111, 0.2242], ["N", 0.758, 0.9673, 0.9065], ["N", 0.1665, 0.2087, 0.4232], ["Ti", 0.167, 0.4794, 0.3207], ["O", 0.751, 0.5266, 0.3143], ["O", 0.3613, 0.7972, 0.2465], ["N", 0.4214, 0.3061, 0.9655], ["Ti", 0.7004, 0.4076, 0.8277], ["O", 0.5327, 0.9281, 0.3338], ["O", 0.6471, 0.943, 0.1212], ["O", 0.7504, 0.179, 0.0418], ["Ti", 0.1849, 0.311, 0.5588], ["N", 0.0754, 0.5982, 0.9062], ["Ti", 0.8137, 0.8538, 0.0195], ["N", 0.2903, 0.012, 0.2608], ["O", 0.268, 0.7254, 0.4508], ["Ti", 0.4514, 0.0083, 0.4723], ["N", 0.2455, 0.7165, 0.0343], ["O", 0.7192, 0.559, 0.7779], ["O", 0.0818, 0.8855, 0.4223], ["Ti", 0.3841, 0.319, 0.7946], ["Ti", 0.0011, 0.7168, 0.7699], ["Ti", 0.0997, 0.94, 0.5929], ["Ti", 0.3722, 0.658, 0.1496], ["N", 0.0278, 0.3379, 0.6507], ["O", 0.3262, 0.151, 0.8322], ["O", 0.5464, 0.3332, 0.7417], ["Ti", 0.1685, 0.0112, 0.1475], ["O", 0.3516, 0.5133, 0.036], ["Ti", 0.0913, 0.2651, 0.1075], ["Ti", 0.5777, 0.2429, 0.323], ["O", 0.4554, 0.8209, 0.0367], ["O", 0.8607, 0.9077, 0.177], ["O", 0.4372, 0.1582, 0.3825], ["O", 0.7626, 0.2702, 0.7264], ["N", 0.9298, 0.3392, 0.1651], ["O", 0.6831, 0.1038, 0.3636], ["O", 0.0404, 0.1211, 0.2062], ["O", 0.0917, 0.3487, 0.9618], ["Ti", 0.3538, 0.5872, 0.4715], ["Ti", 0.3301, 0.8381, 0.9336], ["O", 0.9372, 0.1129, 0.81], ["O", 0.159, 0.0746, 0.6744], ["O", 0.3646, 0.9177, 0.77], ["O", 0.9817, 0.6045, 0.6469], ["Ti", 0.9258, 0.2709, 0.7787], ["O", 0.7167, 0.7252, 0.0371], ["Ti", 0.46, 0.9333, 0.1716], ["Ti", 0.3171, 0.0675, 0.6881], ["N", 0.1041, 0.824, 0.7061], ["O", 0.5036, 0.8485, 0.546], ["Ti", 0.6702, 0.504, 0.4518], ["O", 0.0996, 0.8472, 0.1925], ["N", 0.1718, 0.3355, 0.2384], ["O", 0.7936, 0.4562, 0.5548], ["O", 0.9398, 0.9974, 0.5949], ["Ti", 0.7734, 0.34, 0.0794], ["O", 0.3364, 0.6994, 0.8261], ["N", 0.0029, 0.4357, 0.3886], ["Ti", 0.9181, 0.5034, 0.2452], ["N", 0.6804, 0.763, 0.2845], ["Ti", 0.8408, 0.9797, 0.7552], ["O", 0.4103, 0.6258, 0.6219], ["O", 0.727, 0.0531, 0.64], ["O", 0.4874, 0.0941, 0.6145], ["O", 0.3166, 0.2544, 0.6416], ["O", 0.6036, 0.3468, 0.4406], ["Ti", 0.8189, 0.0648, 0.4896], ["Ti", 0.6461, 0.067, 0.9963], ["Ti", 0.9622, 0.8393, 0.3027], ["Ti", 0.4364, 0.7725, 0.6907], ["O", 0.6313, 0.4091, 0.9775], ["Ti", 0.2443, 0.869, 0.3721], ["N", 0.2364, 0.172, 0.1051], ["O", 0.9654, 0.7972, 0.9767], ["O", 0.6435, 0.3311, 0.191], ["N", 0.2956, 0.9674, 0.5112], ["O", 0.8992, 0.1928, 0.4386], ["Ti", 0.4825, 0.4005, 0.0868], ["Ti", 0.9556, 0.4668, 0.5615], ["O", 0.8143, 0.5253, 0.0998], ["Ti", 0.6128, 0.1731, 0.7048], ["N", 0.5182, 0.595, 0.4077], ["N", 0.2421, 0.454, 0.4763]]}, "structure_after_r2scan": {"lattice_angstrom": [[10.91, -0.146, 0.365], [-0.146, 11.0, 0.282], [0.365, 0.282, 11.302]], "sites_fractional": [["O", 0.2997, 0.4747, 0.7834], ["O", 0.9352, 0.676, 0.3229], ["N", 0.8711, 0.3785, 0.9041], ["O", 0.2421, 0.9686, 0.9984], ["N", 0.474, 0.0775, 0.0632], ["N", 0.8542, 0.7977, 0.7293], ["Ti", 0.2954, 0.2062, 0.2605], ["Ti", 0.2436, 0.5834, 0.8989], ["Ti", 0.6953, 0.9083, 0.2936], ["O", 0.6807, 0.6545, 0.5515], ["Ti", 0.0599, 0.738, 0.0448], ["O", 0.588, 0.778, 0.7704], ["N", 0.995, 0.5927, 0.1125], ["Ti", 0.3514, 0.1477, 0.977], ["Ti", 0.5501, 0.7121, 0.4571], ["O", 0.5773, 0.1246, 0.8371], ["Ti", 0.7175, 0.6987, 0.7058], ["O", 0.2572, 0.5738, 0.2602], ["O", 0.5097, 0.569, 0.1594], ["O", 0.8291, 0.906, 0.4082], ["Ti", 0.6619, 0.6135, 0.1952], ["Ti", 0.0127, 0.2457, 0.3235], ["Ti", 0.9822, 0.501, 0.9714], ["O", 0.4149, 0.318, 0.1956], ["N", 0.7399, 0.953, 0.906], ["N", 0.176, 0.2425, 0.4037], ["Ti", 0.1779, 0.444, 0.3484], ["O", 0.7451, 0.5198, 0.334], ["O", 0.3466, 0.7984, 0.2225], ["N", 0.403, 0.3121, 0.9475], ["Ti", 0.7081, 0.4017, 0.8427], ["O", 0.503, 0.9328, 0.3228], ["O", 0.6443, 0.9479, 0.1323], ["O", 0.7522, 0.1764, 0.026], ["Ti", 0.1858, 0.2856, 0.5648], ["N", 0.0633, 0.6315, 0.8818], ["Ti", 0.7929, 0.856, 0.0386], ["N", 0.2878, 0.0152, 0.2522], ["O", 0.3569, 0.7228, 0.4377], ["Ti", 0.4739, 0.0078, 0.4686], ["N", 0.232, 0.7159, 0.0262], ["O", 0.7227, 0.5585, 0.7961], ["O", 0.1097, 0.8651, 0.4136], ["Ti", 0.3829, 0.3366, 0.782], ["Ti", 0.013, 0.7215, 0.7338], ["Ti", 0.1205, 0.9513, 0.5695], ["Ti", 0.3465, 0.6525, 0.1422], ["N", 0.0301, 0.3286, 0.6489], ["O", 0.3085, 0.1636, 0.8187], ["O", 0.5547, 0.3468, 0.7412], ["Ti", 0.1616, 0.0116, 0.1513], ["O", 0.3529, 0.529, 0.017], ["Ti", 0.1021, 0.2926, 0.0921], ["Ti", 0.6051, 0.2219, 0.3685], ["O", 0.456, 0.8266, 0.0231], ["O", 0.8443, 0.887, 0.1958], ["O", 0.4447, 0.168, 0.375], ["O", 0.7683, 0.2755, 0.7338], ["N", 0.9351, 0.3335, 0.1699], ["O", 0.6655, 0.0664, 0.4037], ["O", 0.041, 0.1125, 0.2286], ["O", 0.1245, 0.417, 0.9717], ["Ti", 0.3535, 0.5712, 0.5161], ["Ti", 0.3293, 0.8447, 0.9334], ["O", 0.9411, 0.1027, 0.8064], ["O", 0.1736, 0.103, 0.6333], ["O", 0.3716, 0.9364, 0.7686], ["O", 0.0167, 0.6118, 0.6195], ["Ti", 0.9258, 0.2638, 0.779], ["O", 0.7136, 0.7118, 0.0667], ["Ti", 0.4564, 0.9352, 0.1591], ["Ti", 0.3297, 0.0847, 0.6802], ["N", 0.125, 0.842, 0.6881], ["O", 0.5328, 0.8596, 0.5485], ["Ti", 0.68, 0.4826, 0.4831], ["O", 0.0774, 0.8502, 0.1765], ["N", 0.1749, 0.3409, 0.2161], ["O", 0.8217, 0.4631, 0.5643], ["O", 0.9548, 0.9975, 0.579], ["Ti", 0.7768, 0.3243, 0.0982], ["O", 0.3317, 0.7151, 0.8217], ["N", 0.0052, 0.4364, 0.3733], ["Ti", 0.9088, 0.5073, 0.2441], ["N", 0.6441, 0.7454, 0.3111], ["Ti", 0.8396, 0.9715, 0.766], ["O", 0.4287, 0.6491, 0.6342], ["O", 0.7372, 0.054, 0.6523], ["O", 0.4975, 0.1029, 0.6084], ["O", 0.3377, 0.2714, 0.63], ["O", 0.6378, 0.3123, 0.4941], ["Ti", 0.8251, 0.0451, 0.4999], ["Ti", 0.6404, 0.0683, 0.9873], ["Ti", 0.9627, 0.8284, 0.3124], ["Ti", 0.4486, 0.7952, 0.6987], ["O", 0.6286, 0.389, 0.992], ["Ti", 0.2784, 0.8677, 0.3701], ["N", 0.2228, 0.1717, 0.088], ["O", 0.9476, 0.8377, 0.9727], ["O", 0.6718, 0.2807, 0.2285], ["N", 0.3108, 0.9644, 0.5048], ["O", 0.8872, 0.1853, 0.4276], ["Ti", 0.4641, 0.4075, 0.0621], ["Ti", 0.9868, 0.4681, 0.5514], ["O", 0.7766, 0.4956, 0.1273], ["Ti", 0.6188, 0.1879, 0.6958], ["N", 0.5088, 0.5373, 0.4512], ["N", 0.2127, 0.4589, 0.5103]]}, "run_times": ["r²SCAN and HSE06 on the channel's crystal in our DFT code (4 atoms): 11 s on 16 vCPUs (Intel Xeon).", "melt and quench of the insulator on the channel with PET-MAD, 10 runs (291 atoms): 751 to 1,972 s each on 16 vCPUs (AMD EPYC, Intel Xeon).", "r²SCAN relaxation of the stack in our DFT code, 10 runs (381 atoms): 341 to 791 s each on 16 vCPUs (AMD EPYC).", "melt, quench and vibrations of the glass with PET-MAD, on its energy's gradient, 6 runs (107 atoms): 3,206 to 3,387 s each on 4 vCPUs (AMD EPYC).", "r²SCAN relaxation of the glass in our DFT code, 6 runs (107 atoms): 161 to 536 s each on 16 vCPUs (AMD EPYC, Intel Xeon).", "levels of the glass in our DFT code, once with HSE06 and twice with dielectric-dependent PBE0, 6 runs (107 atoms): 303 to 820 s each on 16 vCPUs (AMD EPYC, Intel Xeon)."]}